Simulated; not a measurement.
{"formula": "SrWO4", "space_group": "I4_1/a", "property": "the electronic and static permittivities, Born charges and optical vibrations at Γ", "method": {"name": "the dielectric response, starting from the crystal as relaxed in HSEsol", "program": "our DFT code", "run_in": "HSEsol", "as_run": ["Our DFT code calculated the response to a field and the vibrations at Γ by perturbation theory in HSEsol, for the relaxed crystal. The force constants come from a coarser k-mesh than usual, and are corrected by the change that r²SCAN shows between the two."], "by_quantity": ["birefringence: HSEsol, of the electrons alone, at long wavelengths; in size", "refractive index: HSEsol, of the electrons alone, at long wavelengths"], "in_general": "Perturbation theory gives the electronic permittivity and, except in most magnets, the Born charges. Where it can't take the ground state's functional, another stands in. Harmonic vibrations give the ions' part. Against measurements, r²SCAN's electronic permittivity was typically 5% off (HSE06's 2%), at worst 31% high or 66% low, and the top frequency 3%. Across 120 crystals, r²SCAN's static permittivity was typically 4% off below 20, and 21% above. Our DFT code gives the electrons' response and force constants. A repeat uses VASP. Our own scripts take slopes where runs give only forces or Berry phases, impose symmetry and sum rules, find the modes, and apply Gonze and Lee's formulas."}, "notes": ["Our DFT code calculated the response to a field and the vibrations at Γ by perturbation theory in HSEsol, for the relaxed crystal. The force constants come from a coarser k-mesh than usual, and are corrected by the change that r²SCAN shows between the two."], "structure": {"origin_choice": 2, "cell": {"a": 5.387, "c": 11.773}, "sites": [["Sr", "4a", 0, 0.25, 0.125], ["W", "4b", 0, 0.25, 0.625], ["O", "16f", 0.143, 0.016, 0.7082]], "relaxed_in": "HSEsol", "starting_structure": "a calculated one from the Materials Project"}, "values": {"electronic_permittivity": 3.3, "static_permittivity": 8.8, "refractive_index": 1.816, "birefringence": 0.01, "lowest_optical_vibration_at_Γ_in_cm⁻¹": 72, "highest_vibration_at_Γ_without_the_longitudinal_shift_in_cm⁻¹": 965, "highest_vibration_at_Γ_with_the_longitudinal_shift_in_cm⁻¹": 965}, "notes_on_the_results": {"notes": ["Electronic permittivity ε∞, with the ions held: 3.29 in the plane of a and b and 3.32 along c, with a mean of 3.30. Well below the gap and above the vibrations, the mean gives a refractive index of 1.816, and the birefringence is 0.010, with the higher index for a field along c.", "Born charges in e, as means over directions: Sr +2.82, W +4.48, O −1.82 (principal values −3.24, −1.18 and −1.06).", "Static permittivity, with the ions free and the cell held: 9.31 in the plane of a and b and 7.76 along c, with a mean of 8.79. Of the 5.49 that the ions add to the mean, 1.83 comes from the vibration at 137 cm⁻¹ (kinetic energy 83% O and 16% Sr), 1.10 from that at 152 cm⁻¹ (57% Sr, 23% W and 20% O) and 0.64 from that at 252 cm⁻¹ (90% O). The polar vibrations' mean frequency, weighted by what each adds and taken over inverse squares, is 172 cm⁻¹.", "Optical vibrations at Γ, without the longitudinal shift, run from 72 to 965 cm⁻¹, and number 33. The lowest one's kinetic energy is 80% W and 15% O, and the highest one's 100% O. With the field that a long polar wave brings, the polar vibrations reach 932 cm⁻¹ at most, so the highest frequency is still the 965 of one that isn't polar."]}, "run_times": {"this_calculation": ["Our DFT code, HSEsol DFPT Γ-point phonons with their ground state (12 atoms, 32 k-points): 14 min on 16 vCPUs (Intel Xeon).", "Our DFT code, r²SCAN DFPT Γ-point phonons with their ground state, 2 runs (12 atoms): 14 s (75 k-points) and 30 s (32 k-points) on 16 vCPUs (Intel Xeon).", "Our DFT code, HSEsol single point (12 atoms, 16 k-points): 37 s on 16 vCPUs (Intel Xeon).", "Our DFT code, HSEsol DFPT permittivity and Born charges with their ground state (12 atoms, 16 k-points): 2.5 min on 16 vCPUs (Intel Xeon).", "Together these used 4.8 vCPU-hours."]}}